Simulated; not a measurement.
{"formula": "TiFePtZn", "space_group": "F-43m", "property": "magnetic ordering temperature, exchange couplings and magnons", "method": {"name": "r²SCAN linear response, with a classical Monte Carlo", "program": "The DFT code and UppASD 6.0.2"}, "notes": ["The spins are turned slightly, with all the electrons free to relax, and the energy is mapped on E = −Σ J e·e over pairs of unit vectors, so a positive J favours parallel spins.", "The response is on a k-mesh of 864 points, with 92 empty bands and a smearing of 0.1 eV.", "The Curie–Weiss temperature is much rougher than an ordering temperature, and can have the wrong sign where couplings compete.", "A coupling's neighbours are the number of such pairs that an atom of its first site has, on average.", "The values leave out spin–orbit coupling.", "The remaining notes are on the crystal's structure and ground state.", "r²SCAN puts the magnetic metals Cr, Fe and Co too low in energy beside many of their compounds, so one that has been made can seem unstable, most of all where that element is among its competing phases.", "r²SCAN can give a metal moments that are too large, or that the real one lacks, and can choose the wrong order."], "caution": "Some of these results are doubtful; see the notes after them.", "structure": {"cell": {"a": 6.071}, "sites": [["Ti", "4a", 0, 0, 0], ["Fe", "4c", 0.25, 0.25, 0.25], ["Pt", "4d", 0.75, 0.75, 0.75], ["Zn", "4b", 0.5, 0.5, 0.5]], "relaxed_in": "r²SCAN", "starting_structure": "a calculated one from the Open Quantum Materials Database"}, "values": {"neel_temperature_K": 361, "mean_field_temperature_K": 505, "curie_weiss_temperature_K": -200, "model_keeps_the_order": true, "magnon_bandwidth_meV": 261, "fastest_magnon_speed_km_per_s": 67, "mean_spins_with_what_they_induce_μB": {"Fe": 1.88}, "chief_couplings": [{"pair": "Fe–Fe", "distance_Å": 4.29, "neighbours": 8, "spins": "opposed", "J_meV": -13.4}, {"pair": "Fe–Fe", "distance_Å": 4.29, "neighbours": 4, "spins": "parallel", "J_meV": -7.4}, {"pair": "Fe–Fe", "distance_Å": 6.07, "neighbours": 4, "spins": "parallel", "J_meV": 15.9}, {"pair": "Fe–Fe", "distance_Å": 6.07, "neighbours": 2, "spins": "parallel", "J_meV": 10.6}, {"pair": "Fe–Fe", "distance_Å": 8.59, "neighbours": 4, "spins": "parallel", "J_meV": -1.1}, {"pair": "Fe–Fe", "distance_Å": 8.59, "neighbours": 8, "spins": "parallel", "J_meV": 0.3}, {"pair": "Fe–Fe", "distance_Å": 12.14, "neighbours": 6, "spins": "parallel", "J_meV": 1.1}]}, "ground_state": {"method": "r²SCAN", "program": "dft", "energy_above_hull_meV_per_atom": 101, "magnetic_order": "antiferromagnetic"}, "notes_on_the_results": {"notes": ["In this calculation it is a metal.", "All of one atom's couplings add up to: Fe +160 meV. In such a sum each counts as positive where it favours this order. The model fades them out between 7 and 14 Å, and each sum is of the faded ones, though the chief couplings are given whole. Pairs that the crystal's symmetry relates have different couplings in this order, which no Heisenberg model on a rigid lattice would give. One cause may be that the order strains the cell, so that the pairs' lengths differ from those listed by up to 0.07 Å. The couplings are therefore averaged for all but the magnons, and then add up to: Fe +131 meV. In the model, parallel spins lie 91 meV per spin above this order, with the structure held.", "This order isn't quite stable in the model, but cooling it in UppASD finds nothing that is lower by a thousandth of its energy.", "The magnons are from linear spin-wave theory without anisotropy. The higher magnons would be broadened by the electrons' spin flips.", "The remaining notes are on the crystal's structure and ground state.", "In its magnetic order, a distortion strains the crystal by up to 1.2%, which is averaged out in the structure that is given."]}, "run_times": {"this_property": ["r²SCAN single point (8 atoms, 150 k-points, spin-polarised, light settings): 32 s on 4 vCPUs (AMD EPYC).", "r²SCAN single point with exchange couplings (8 atoms, 864 k-points, spin-polarised): 9.0 min on 16 vCPUs (AMD EPYC).", "UppASD, classical Heisenberg Monte Carlo temperature scan with the model's ground state and spin waves (2 spins and 200 couplings per cell, supercells of some thousands of spins): 21 s on 16 vCPUs (Intel Xeon).", "Together these used 2.5 vCPU-hours."]}}